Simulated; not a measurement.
{"material": "Fm-3m NdSe(100) on F-43m NiMnSb(100)", "family": "joints between two conductors", "design": {"substrate": "NiMnSb", "film": "NdSe", "fit": 1}, "method": "One abrupt interface between two stoichiometric slabs in vacuum, at 0 K, with the film strained to the substrate. Indices are on the axes of each space group's standard setting. Each crystal was relaxed beforehand in r²SCAN+rVV10 in VASP. The learned potential PET-MAD ranked its faces and endings, and with D3 chose the arrangement, and but for magnetic metals and some other magnets set the film's thinning and inner displacements and each slab's far face, which DFT holds as they are. r²SCAN+rVV10 in our DFT code (PAW, 480 eV, dipole correction) relaxed up to 6 Å on each side of the interface, and the same atoms of each slab alone, for up to three pairs of endings. The values are those of the pair with the highest work of separation less the cost of its two cuts, which is the potential's less what the bare slabs gain in DFT.", "check_against_measurements": {"summary": "The works were compared with published values for 30 pairs. The 6 pairs of solid elements, whose values rest on estimated surface energies, were 0.27 J/m² off (root mean square), but the 24 of a metal on a carbide, nitride or boride, mostly measured as liquid drops and then raised by 28% (the median by which the solid metals' calculated surface energies exceed their liquids' measured surface tensions), were 1.3 J/m² too high on average, and their differences hardly beat predicting none (1.15 against 1.26 J/m²). The work functions of 41 faces, nearly all of elements, were 0.31 eV off, and 0.11 eV too low on average. Works between other compounds, and the distance, are unchecked. About a fifth of the library was added after this comparison: most of its magnets, ordered alloys and semimetals, every crystal of over 24 atoms, and those with Pr, Nd or a noble gas.", "properties": {"work of separation": {"bar": "missed, with an error in a change of 1.18 J/m², against a bar of 0.45 and 1.44 for predicting no change", "least_change_taken_as_resolved": "1.45 J/m²"}, "contact potential": {"bar": "missed, with an error in a change of 0.41 eV, against a bar of 0.30 and 0.82 for predicting no change", "least_change_taken_as_resolved": "0.45 eV"}}}, "warnings": ["r²SCAN often makes a magnetic metal's moments too large, as it may NiMnSb's.", "The 4f electrons of Nd are held in the core, as for a trivalent atom, by pslibrary's PAW files with an added f projector that was set by agreement with VASP.", "Nothing tests how far the two crystals would react in time, or whether this interface could be grown. Other faces, endings or oxygen contents can give very different values."], "substrate": {"formula": "NiMnSb", "space_group": "F-43m", "lattice_lengths_A": [5.867, 5.867, 5.867], "face": "(100)", "cells_in_the_ending": 1, "outer_planes_before_relaxing": "Ni, MnSb at 1.5 Å, Ni at 2.9 Å", "on_the_relaxed_bare_face": "each element's outermost atom lies at a depth of 0.0 Å for Ni, 1.3 Å for Sb and 1.4 Å for Mn", "bare_work_function_eV": 3.87}, "film": {"formula": "NdSe", "space_group": "Fm-3m", "lattice_lengths_A": [5.956, 5.956, 5.956], "face": "(100)", "cells_in_the_ending": 1, "outer_planes_before_relaxing": "NdSe, NdSe at 3.0 Å", "on_the_relaxed_bare_face": "each element's outermost atom lies at a depth of 0.0 Å for Se and 0.5 Å for Nd", "note": "The lattice lengths are the unstrained crystal's, and the bare levels the strained film's.", "bare_work_function_eV": 2.7}, "fit": "1 cell of NdSe(100) on 1 of NiMnSb(100), with [01-1] along [01-1], in 17.2 Å² and 20 atoms; the film is strained by −1.5% and −1.5% in the plane and +0.5% along its normal", "values": {"work_of_separation_J_per_m2": 2.74, "shortest_distance_across_A": 2.29, "contact_potential_eV": -1.17}, "standard_errors": {}, "definitions": {"work_of_separation_J_per_m2": "The energy to part the interface into two relaxed slabs, with the film still strained.", "shortest_distance_across_A": "The shortest distance between an atom of the substrate and one of the film.", "contact_potential_eV": "The film's work function less the substrate's, on the bare faces that join."}, "search": ["the learned potential PET-MAD, with D3's dispersion, relaxed 32 placings of 2 pairs of endings, and has a work of separation of 2.85 J/m² for this one", "NiMnSb ends, before relaxing and in one cell of its face, in Ni, MnSb at 1.5 Å, Ni at 2.9 Å", "NdSe ends, before relaxing and in one cell of its face, in NdSe, NdSe at 3.0 Å", "the potential has no spin, and was given Ti in place of Mn and La in place of Nd", "in the search, magnetic NiMnSb kept its bulk's structure throughout"], "other_endings": ["in the same DFT with NiMnSb ending in MnSb, Ni at 1.5 Å, MnSb at 2.9 Å, which ranks 1.49 J/m² behind: contact potential −1.64 eV and work of separation 1.31 J/m², with a bare work function of 4.34 eV for NiMnSb and Se–Mn nearest across (its joined cell's furthest atom, of Nd, moved 0.18 Å)"], "bonding": "shortest distance across 2.29 Å (Se–Ni, the film's atom first); contacts within 1.17 times their covalent radii and 0.7 Å of both atoms' shortest: Se–Ni 5.8 per nm² at 2.29 Å, Nd–Sb 11.6 per nm² at 3.42 Å, Nd–Mn 11.6 per nm² at 3.45–3.46 Å", "magnetism": ["bulk NiMnSb is ferromagnetic, with 3.9 µB on Mn and 4.0 µB for each formula unit, which came lowest from 9 collinear starts in VASP's r²SCAN before it was relaxed, by 77 meV for each magnetic atom; longer and non-collinear orders weren't tried, and the real crystal's may differ", "in our DFT code's spheres, which differ from VASP's, its magnetic atoms nearest the interface have 3.9 µB on Mn, against 3.9 µB on Mn at the bare face; inside the slab they have 3.8 µB on Mn", "with spins started as in the bulk, the joined cell has 16.7 µB, and its parts 17.0"], "moments_of_the_structures_atoms_bohr_magnetons": [4.1, -0.09, 0.14, 3.85, -0.06, 0.2, 3.88, -0.05, 0.25, 3.86, -0.03, 0.29, 0.0, 0.0, 0.0, 0.0, 0.0, -0.0, -0.03, -0.0], "structure": {"cell_A": [[4.148, 0.0, 0.0], [0.0, 4.148, 0.0], [0.0, 0.0, 35.84]], "symbols": "Mn Sb Ni Mn Sb Ni Mn Sb Ni Mn Sb Ni Nd Se Nd Se Nd Se Nd Se", "substrate_atoms": 12, "positions_from_the_learned_potential_A": [[0.0, 0.0, 7.05], [2.07, 2.07, 7.05], [-0.0, 2.07, 8.52], [2.07, 2.07, 9.98], [0.0, 0.0, 9.98], [2.07, -0.0, 11.45], [0.0, 0.0, 12.92], [2.07, 2.07, 12.92], [-0.0, 2.07, 14.38], [2.07, 2.07, 15.85], [0.0, 0.0, 15.85], [2.07, -0.0, 17.32], [2.08, 4.13, 28.45], [0.0, 2.06, 28.79], [0.0, 2.06, 25.57], [2.08, 4.13, 25.53], [2.08, 4.13, 22.55], [0.01, 2.05, 22.38], [4.14, 2.06, 18.82], [2.07, 4.13, 19.6]], "relaxed_positions_A": [[0.0, 0.0, 7.05], [2.07, 2.07, 7.05], [0.0, 2.07, 8.52], [2.07, 2.07, 9.98], [0.0, 0.0, 9.98], [2.07, 0.0, 11.45], [-0.0, -0.0, 12.95], [2.07, 2.07, 12.91], [-0.0, 2.07, 14.4], [2.07, 2.07, 15.85], [-0.0, -0.0, 15.9], [2.07, -0.0, 17.31], [2.08, 4.14, 28.32], [0.0, 2.06, 28.66], [0.0, 2.06, 25.44], [2.08, 4.13, 25.4], [2.08, 4.13, 22.54], [0.0, 2.06, 22.32], [4.15, 2.06, 18.62], [2.07, 4.14, 19.6]], "largest_force_eV_per_A": 0.072}, "run_times": ["structure search with the learned potential PET-MAD and D3 (20 atoms): 86 s on 16 vCPUs (AMD EPYC).", "r²SCAN+rVV10 relaxation of a slab in our DFT code, 5 runs (8 to 20 atoms): 47 to 93 s each on 16 vCPUs (AMD EPYC, Intel Xeon).", "r²SCAN+rVV10 single point of a slab in our DFT code, 5 runs (8 to 20 atoms): 9 to 90 s each on 16 vCPUs (AMD EPYC, Intel Xeon)."]}